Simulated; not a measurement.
{"formula": "ZnIn2Se2S2", "space_group": "P1", "property": "effective masses", "method": {"name": "r²SCAN+rVV10 without spin–orbit coupling or phonons, as the bare bands' conductivity masses, averaged over each edge's carriers at 300 K", "program": "The DFT code and BoltzTraP2 26.3.1", "known_error": "In our tests against HSE06 with spin–orbit coupling, r²SCAN's mean masses were 8% off for the electrons of 12 semiconductors and 13% off for the holes of nine, which were mostly too light."}, "notes": ["A carrier's mass is the harmonic mean over directions.", "The distance to the next band is the least at one k-point, among the states within 0.1 eV of the edge.", "Spin–orbit coupling on its heavy atoms can change the masses markedly.", "The remaining notes are on the crystal's structure and ground state.", "The gap in r²SCAN+rVV10 is typically 20 to 30% too narrow, by our tests."], "values": {"electron_mass_mₑ": 0.19, "electron_masses_by_direction_mₑ": {"at 9° from [01−1]": 0.17, "at 11° from a": 0.18, "at 22° from [111]": 0.22}, "electron_density_of_states_mass_mₑ": 0.18, "effective_density_of_conduction_states_at_300_K_per_cm3": 1.9e+18, "conduction_bottom_at": "Γ", "distance_to_the_next_conduction_band_eV": 1.44, "hole_mass_mₑ": 0.65, "hole_masses_by_direction_mₑ": {"at 19° from c": 0.29, "at 14° from the normal to the bc plane": 1.2, "at 19° from the normal to the ac plane": 3.1}, "hole_density_of_states_mass_mₑ": 1.1, "effective_density_of_valence_states_at_300_K_per_cm3": 2.9e+19, "valence_top_at": "Γ", "distance_to_the_next_valence_band_eV": 0.06}, "structure": {"cell": {"a": 5.554, "b": 5.603, "c": 6.878, "alpha": 113.34, "beta": 113.83, "gamma": 89.97}, "sites": [["Zn", "1a", 0, 0, 0], ["In", "1a", 0.5019, 0.4864, 0.0034], ["In", "1a", 0.7421, 0.2404, 0.5018], ["Se", "1a", 0.1322, 0.6447, 0.7328], ["Se", "1a", 0.9236, 0.8591, 0.2698], ["S", "1a", 0.3499, 0.3689, 0.2528], ["S", "1a", 0.6189, 0.0925, 0.7507]], "relaxed_in": "r²SCAN+rVV10", "starting_structure": "a calculated one from the Open Quantum Materials Database"}, "ground_state": {"method": "r²SCAN+rVV10", "program": "dft", "energy_above_hull_meV_per_atom": 18, "magnetic_order": "none"}, "run_times": {"this_property": ["r²SCAN+rVV10 single point with band energies, 5 runs (7 atoms, 4×4×4 k-mesh): from 13 s (bands at 270 k-points) to 15 s (bands at 320 k-points) on 16 vCPUs (AMD EPYC), summing to 71 s.", "BoltzTraP2, band interpolation and Boltzmann transport (7 atoms, 4 bands, 703 irreducible k-points): 14 s on 4 vCPUs (AMD EPYC).", "Together these used 20 vCPU-minutes."]}}